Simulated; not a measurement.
{"formula": "Pd6InAl", "space_group": "P4/mmm", "property": "relaxed structure and formation energy", "method": {"name": "r²SCAN", "program": "dft", "known_error": "On alloys and other crystals with few anions or none in our tests, it missed measured formation enthalpies by 0.05 eV per atom and volumes by 1.5% on average. Its competing phases and elements may have used any of our builds. Put on one zero, their energies agreed within 0.13 meV per atom in nine of ten, but about one magnetic run in fifty ended in another state."}, "notes": ["A learned potential took the relaxation's first steps, and DFT finished it. No distortion of lower symmetry was looked for, except any that an order of spins or orbitals brings, so the crystal may be unstable against one.", "The hull is built from a list of measured and predicted phases of these elements, in the same method. Most of those were relaxed by a learned potential and then loosely by DFT, which in a few left the potential's cell as it was.", "In our tests the cohesive energies of 22 transition metals missed by 0.4 eV per atom on average, and a compound carries its elements' errors in proportion.", "The states at the Fermi level are averaged over about 0.1 eV.", "A label such as Pd1 counts that element's sites, in the structure's order.", "The formation energy is relative to fcc Pd (ferromagnetic in r²SCAN, unlike the real metal; the moments lower that metal by about 10 meV per Pd atom), tetragonal In and fcc Al.", "Our list of phases has no other structure of this formula, so none was compared."], "structure": {"cell": {"a": 3.944, "c": 7.844}, "sites": [["Pd", "1a", 0, 0, 0], ["Pd", "1b", 0, 0, 0.5], ["Pd", "4i", 0, 0.5, 0.2621], ["In", "1c", 0.5, 0.5, 0], ["Al", "1d", 0.5, 0.5, 0.5]], "relaxed_in": "r²SCAN", "before_relaxation": {"source": "a calculated one from the Alexandria database", "space_group": "P4/mmm", "cell": {"a": 3.979, "c": 7.931}, "sites": [["Pd", "1a", 0, 0, 0], ["Pd", "1b", 0, 0, 0.5], ["Pd", "4i", 0, 0.5, 0.2624], ["In", "1c", 0.5, 0.5, 0], ["Al", "1d", 0.5, 0.5, 0.5]]}}, "values": {"formation_energy_eV_per_atom": -0.536, "energy_above_hull_meV_per_atom": 41, "cohesive_energy_eV_per_atom": 4.36, "band_gap_eV": 0.0, "states_at_fermi_level_per_eV_per_atom": 0.74, "unenhanced_sommerfeld_coefficient_mJ_per_K2_per_mol_of_atoms": 1.74, "density_g_per_cm3": 10.62, "volume_Å3_per_atom": 15.26, "magnetic_order": "none", "dimensions_of_bonding": 3, "is_polar": false, "nearest_neighbours_Å": {"Pd–Al": 2.72, "Pd–Pd": 2.72, "Pd–In": 2.79}, "neighbours": {"Pd1": "4 In at 2.79 Å and 8 Pd at 2.85 Å [cuboctahedron]", "Pd2": "8 Pd at 2.72 Å and 4 Al at 2.79 Å [cuboctahedron]", "Pd3": "8 Pd (2 at 2.72, 4 at 2.79 and 2 at 2.85 Å), 2 Al at 2.72 Å and 2 In at 2.85 Å [cuboctahedron]", "In": "12 Pd (4 at 2.79 and 8 at 2.85 Å) [cuboctahedron]", "Al": "12 Pd (8 at 2.72 and 4 at 2.79 Å) [cuboctahedron]"}, "shortest_distances_of_other_pairs_Å": {"In–Al": 3.92, "In–In": 3.94, "Al–Al": 3.94}, "lowest_mixture_of_other_formulas": [{"formula": "Pd3In", "space_group": "I4/mmm", "share_of_atoms": 0.5, "formation_energy_eV_per_atom": -0.503, "structure_is_from": "the Materials Project"}, {"formula": "Pd13Al5", "space_group": "C2/m", "share_of_atoms": 0.375, "formation_energy_eV_per_atom": -0.714, "structure_is_by_analogy": true}, {"formula": "Pd5Al", "space_group": "Pnma", "share_of_atoms": 0.125, "formation_energy_eV_per_atom": -0.463, "structure_is_from": "the Materials Project"}], "energy_above_that_mixture_meV_per_atom": 41}, "notes_on_the_results": {"notes": ["No lower state came from starting with parallel or opposed spins."]}, "run_times": {"relaxation_and_ground_state": ["The learned potential PET-MAD, first guess at the structure, which DFT may not use (8 atoms): 19 s on 4 vCPUs (AMD EPYC).", "r²SCAN single point, 12 runs: from 5 s (8 atoms, 64 k-points, spin-polarised) to 27 s (16 atoms, 196 k-points, spin-polarised, light settings) on 4 vCPUs (AMD EPYC), summing to 2.8 min.", "r²SCAN relaxation (8 atoms, 294 k-points, 5 steps): 10 s on 4 vCPUs (AMD EPYC).", "r²SCAN single point with band energies (8 atoms, 384 k-points, bands at 186 k-points): 19 s on 4 vCPUs (AMD EPYC).", "Together these used 14 vCPU-minutes."]}}